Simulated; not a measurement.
{"fragment": "Ta(CH3)Br4", "formula": "TaCH3Br4", "face": "Al₃Ta(110)", "about": "Part of a network of reactions for the thermal atomic layer deposition of Al3Ta on itself. The slab was cut from the crystal at rev-vdW-DF2's lattice (a = 3.846, c = 8.550 Å), and is 8.1 Å thick, with its lowest 57% of atoms held and Al outermost. In rev-vdW-DF2 it had the lowest surface energy of 23 endings of 9 low-index faces that aren't polar, each in its smallest cell, at chemical potentials midway between those of the film's equilibria with its two neighbouring solids. In rev-vdW-DF2's tests of this slab with Cl, CO and an adatom, a finer k-mesh than the energies' moved an energy of adsorption by up to 0.01 eV (0.7%), a wider cell (where the site was the same) by 0.01 eV (0.6%), and more held layers by 0.04 eV (2.3%), where the percentages are of those energies' mean size.", "method": "Plane-wave PAW DFT. rev-vdW-DF2 made the structures and vibrations, from starts that learned potentials proposed, and r²SCAN+rVV10, optB88-vdW and RPBE are single points on those structures. optB88-vdW is close kin to rev-vdW-DF2, so their agreement shows little, and RPBE has no dispersion, so it binds large fragments too weakly. A star marks what is adsorbed. Each fragment is alone in its cell on a clean face, where a film that grows is crowded and rough. Energies are electronic, with no zero-point energy unless they say so. The slab is Al66Ta18, with its lowest 48 atoms held, in a cell of 1.40 nm² by 25 Å, with a dipole correction. Its k-mesh is 2×2 shifted for structures and 3×3 for energies, which are extrapolated from a Gaussian smearing of 0.2 eV. Each energy had a search for lower electronic states. rev-vdW-DF2's also tested for a magnet, and the other methods have spin only where it found one. Free molecules and solids were relaxed in rev-vdW-DF2 too, in cells and meshes of their own, and each method has one cutoff for them and the slab. Atoms count as bonded within 1.22 times the sum of their covalent radii plus 0.1 Å, and hollows of different stacking aren't told apart. Wavenumbers are with the slab held still, so by the reduced mass the stretch of a bond to one of its atoms is too low, by up to about half where that atom is much the lighter.", "search": "The learned potential PET-MAD relaxed 112 starts, which were made by docking it at random sites. It then tried 96 changes to the lowest. Another learned potential relaxed 144 more starts. DFT relaxed 5 of the proposed structures.", "known_errors": ["Against 9 binding energies of H, O and small molecules on Ru, Rh and Ir, derived from measurements, the mean absolute error was 0.33 eV (29% of the mean size) in rev-vdW-DF2, 0.49 (43%) in r²SCAN+rVV10, 0.33 (29%) in optB88-vdW and 0.29 (25%) in RPBE. In rev-vdW-DF2, all of them were too strong. RPBE's error is mostly that of NH₃ and two alkanes, which it binds too weakly or not at all. In rev-vdW-DF2, 7 differences between them of over 0.2 eV (0.61 on average) were 25% off, and 100% had the right sign. So rev-vdW-DF2 missed our pass mark (0.2 eV and 25%, with differences under 50% off and 85% right in sign). Trends between faces are barely tested. No measured case had a halogen, a precursor or a large ligand, or was on Mo or a compound.", "In all 26 whole reactions that were checked against tabulated enthalpies (of metal halides, carbonyls and RuO₄), all four methods put the way from the gaseous precursor to the film too far uphill, by a mean 1.6 to 1.9 eV a molecule (47% to 57% of the mean size). Their spread doesn't show this error, and how it's shared among the steps is unknown.", "A random 75 early fragments were searched again, about three times as hard and from another seed. In rev-vdW-DF2 that found a state over 0.1 eV lower (3% of a mean formation energy) in 6 of them, by at most 0.8 eV. The larger ones among them had had about 50 to 65 starts on PET-MAD, where later ones have 112."], "first_starts_that_became_something_else_on_PET-MAD": {"Ta(CH3)Br3* + Br*": 39, "Ta(CH3)Br2* + 2 Br*": 10, "TaBr4* + CH3*": 1}, "formation_energy_eV": {"reaction": "Ta(solid) + 4 HBr(g) + CH4(g) → Ta(CH3)Br4* + 2.5 H2(g)", "rev-vdW-DF2": -4.47, "r²SCAN+rVV10": -4.9, "optB88-vdW": -4.8, "RPBE": -2.82, "range": "2.08 eV, 49% of their mean size (0.43 eV without RPBE)", "signs": "agree"}, "in_rev-vdW-DF2": {"bonded": "Ta to 4 Al and 1 Ta; Br to 1 Al (×4)", "bonds_to_the_slab_Å": {"Ta1–Ta(s)": [3.05], "Ta1–Al(s)": [3.14, 3.15, 3.15, 3.15], "Br2–Al(s)": [2.5], "Br3–Al(s)": [2.48], "Br4–Al(s)": [2.5], "Br5–Al(s)": [2.48]}, "own_bonds_Å": {"Ta1–Br2": 2.67, "Ta1–Br3": 2.68, "Ta1–Br4": 2.67, "Ta1–Br5": 2.68, "Ta1–C6": 2.29, "C6–H7": 1.1, "C6–H8": 1.1, "C6–H9": 1.1}, "bader_charge_e": -1.67, "bader_charges_e": {"Ta1": 1.44, "Br2": -0.67, "Br3": -0.67, "Br4": -0.67, "Br5": -0.67, "C6": -0.37, "H7": -0.02, "H8": -0.01, "H9": -0.01}, "work_function_eV": {"clean": 4.01, "with_it": 4.52}, "d_band_centre_of_the_bonded_atoms_when_clean_eV": 0.47, "moment_of_the_cell_μB": 0.78, "largest_move_of_a_slab_atom_Å": 0.1, "poses_and_their_eV_above_it_on_the_structures_mesh": [["Ta to 4 Al and 1 Ta; Br to 1 Al (×4)", 0.0], ["Ta to 4 Al and 1 Ta; Br to 2 Al; Br to 1 Al (×2); C to 1 Al", 0.11], ["Ta to 3 Al and 1 Ta; Br to 1 Al (×2); Br to 2 Al (×2)", 0.11]], "structure_Å": "Ta1 0.00 0.00 1.89; Br2 1.85 1.82 2.51; Br3 -1.81 1.88 2.51; Br4 1.84 -1.83 2.51; Br5 -1.80 -1.89 2.51; C6 -0.12 0.01 4.18; H7 -1.16 -0.02 4.51; H8 0.39 -0.86 4.62; H9 0.34 0.92 4.60; Ta(s) 0.00 0.00 -1.16; Al(s) 1.39 -2.16 0.08; Al(s) -1.39 2.17 0.08; Al(s) -1.39 -2.16 0.08; Al(s) 1.39 2.16 0.08"}, "run_times": ["a search for a fragment's poses with the learned potential PET-MAD (93 atoms): 538 s on 16 vCPUs (Intel Xeon).", "relaxations with a learned potential, and not DFT (93 atoms): 18 s on one shared H100.", "rev-vdW-DF2 relaxation of a slab, 6 runs (84 to 93 atoms): 35 to 298 s each on 16 vCPUs (AMD EPYC).", "rev-vdW-DF2 single point on a slab, with a search for lower electronic states, 3 runs (84 to 93 atoms): 18 to 321 s each on 16 vCPUs (AMD EPYC, Intel Xeon).", "r²SCAN+rVV10 single point on a slab, with a search for lower electronic states, 2 runs (84 to 93 atoms): 126 to 647 s each on 16 vCPUs (AMD EPYC, Intel Xeon).", "optB88-vdW single point on a slab, with a search for lower electronic states, 2 runs (84 to 93 atoms): 29 to 302 s each on 16 vCPUs (AMD EPYC).", "RPBE single point on a slab, with a search for lower electronic states, 2 runs (84 to 93 atoms): 28 to 145 s each on 16 vCPUs (AMD EPYC).", "rev-vdW-DF2 force constants of an adsorbate by finite differences in the DFT code, 2 runs (93 atoms): 2,972 to 3,199 s each on 16 vCPUs (Intel Xeon)."]}